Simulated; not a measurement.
{"film": "amorphous In–Ga–Zn oxide (In:Ga:Zn = 2:3:1)", "defect": "one added O", "series": "Added O atoms in amorphous In–Ga–Zn oxide (In:Ga:Zn = 2:3:1), from site to site", "method": "Plane-wave PAW DFT in our DFT code, at the one k-point (¼, ¼, ¼) and at the film's own fixed lattice. r²SCAN found the structures, with the middle of a smooth cutoff at 330 eV in the searches and then at 540 eV. HSE06, DD-PBE0 and HISS are single points at those structures, at 510 eV. DD-PBE0 has 1/ε∞ = 0.282 of exact exchange, by the film's calculated ε∞, and HISS is a double range-separated hybrid. An even number of electrons was relaxed without spin, and then tested for a lower magnetic state in r²SCAN, but in the hybrids only at a peroxide's saddles with a narrow gap. \"HSE06, relaxed\" is no single point, but has each structure converged again in HSE06. At each charge DFT relaxed starting structures about the site. Where a first round of those gave a form of the wanted sort, with an even number of electrons, a learned potential proposed more. The lowest form of that sort was taken, which needn't be the lowest in the cell. Where hops were searched, it then settled, step by step, into any lower minimum that it reaches with its charge kept, either over less than 0.2 eV or, if that minimum is no hop away, by a way no higher than its lowest hop. The film wasn't annealed about it. At −2 the added O is an oxide ion like the rest, and is taken to be the one that is left over when all O are matched to the perfect film's sites by the least movement. At 0 two O are bonded, as a peroxide. The first starts lay within about 3.5 Å of the chosen O, and were followed wherever they relaxed to. The charge −1, which has one hole within 4.2 Å of the added O, was searched from their forms. A single hole counts as trapped if two atoms have at least 0.45 of its spin in r²SCAN, by Hirshfeld's moments. r²SCAN tends to spread a hole, and to distort the film too little about it. It may find none where a hybrid would, and the hybrids' single points may bind one too weakly. That, or a missed form, would make the correlation energy U too low. So a hole was also relaxed in HSE06 directly, with the metals pushed back from one O near the defect, and the spin set there. It began from r²SCAN's lowest minimum, or from the form with no hole, and r²SCAN's starts may include its result. In \"HSE06, relaxed\", levels and comparisons between sites take the lower of the two forms, unless that hole went over 4.2 Å away. Where it's over 0.1 eV the lower, those comparisons leave out the other methods' values that involve this charge, as a film's means always do. They leave out those values in every method where HSE06's hole didn't stay at the defect, and r²SCAN's lies over 0.2 eV above one that spread or went elsewhere. A formation energy has the Fermi level at the same method's conduction edge, counts O from ½O₂ at rest, and has Kumagai and Oba's correction for a charge's images. A level (q/q′) is the Fermi level at which those charges' lowest forms tie. Unless they say otherwise, levels are counted from the same method's conduction edge in the perfect cell, with its atoms at rest, so a positive one is in the band. The valence edge is that cell's highest filled level, and a level under it means that the holes would rather be in the band. Two charges' forms may lie at different places, and what is calculated from both then includes the energy of that move. The edges are from a 2×2×2 mesh through Γ. Electrons that spread over more than a quarter of the atoms are the band's, and give no value. Atoms' charges and spins, lengths and harmonic wavenumbers are r²SCAN's, the last with all but the defect's own atoms held. A free energy adds the ideal gases, those atoms' modes and an O₂'s spin states, less the chosen O's three modes for each O of the film that those atoms include or replace, and no other change in the film's vibrations or edges. To see whether the glass itself had relaxed, each of r²SCAN's forms was undone and relaxed, which can miss a gain. A form one hop away wasn't, and may include one. It's the end of a hop that was recorded, and others may end lower. In, Ga and Zn count as bonded to O, F or N within 2.65, 2.35 and 2.5 Å, and to Cl within 0.35 more. Two anions are bonded within 2.1 Å, or 2.3 with Cl. A metal's count of O leaves out an added O₂. Its bond to O is broken or made if it passes that length by 0.15 Å on both sides. Coordinates are in Å from the middle of the defect's anions, or from the O that has most of a lone hole, as are a form's distances to the chosen site and to other forms. The film's change leaves out any atom that is added or taken out, with its bonds.", "film's_making": "The film is modelled by 8 cubic, periodic and stoichiometric cells of 174 atoms, with no surface and no hydrogen of their own. A learned potential cooled each from a melt, at 10 K/ps from 1,900 to 700 K, at no pressure. r²SCAN relaxed the cells to zero pressure, though a cube keeps a shear stress of about 1 GPa, and aged them: it put a vacancy (neutral, and +2) or a proton at each O, or a hydride beside each metal atom, relaxed, undid that and relaxed again, and kept any form that was over 0.04 eV lower with no O–O or metal–metal bond. A wider search can still find lower ones. A sputtered or ALD film isn't made so, and its structure may differ.", "known_errors": "At 30 sites of ten such defects in three compositions, r²SCAN's search was repeated with up to twice the starts and other random shakes. Of their 55 forms, 51 kept their energy within 0.05 eV. The other four differed by 0.3 to 0.5 eV (20 to 35% of r²SCAN's mean gap), two each way, so a search can miss a lower form. In cells four times as large, relaxed again in r²SCAN at the lower cutoff and with no new search, 55 formation energies moved by 0.13 eV, and 39 levels by 0.12 (root mean squares; both about 9% of that gap). Those of charged added O, of two holes and of two trapped electrons moved by up to 0.5. At the same structures, 16 r²SCAN levels differed in VASP by 0.04 eV, and 47 formation energies by 0.08 (root mean squares; 3 and 6% of that gap). From each method's conduction edge, 27 two-electron levels of added O, and of N, F or Cl in an O's place, lay on average 0.60 eV higher in r²SCAN than in the RPA with G₀W₀'s edge, and 0.42 higher in HSE06 (20 and 14% of G₀W₀'s gap). DD-PBE0's and HISS's differed from the RPA's by 2 and 4% of it (root mean squares).", "lab_check": "No energy or level of this defect in an amorphous film was compared with a measurement, so those and their trends with composition are unchecked. We found no sound measured energy of a peroxide of In, Ga or Zn. In crystals, the enthalpies of making Li₂O₂, SrO₂ and BaO₂ from their metals' oxides and O₂ were compared with measured ones, at 298 K and with r²SCAN's harmonic modes. HSE06's were too high by 0.29 eV for each added O (a root mean square; 49% of their size), which misses our bar of 0.2 eV, DD-PBE0's by 49%, HISS's by 41% and r²SCAN's by 27%. HSE06's changes between metals were off by 17% of the measured changes, within our bar of 50%. HSE06's gap of amorphous InGaZnO₄ is 21% under measured ones, and DD-PBE0's and HISS's are 8 to 9% over.", "cell": {"atoms": "In24 Ga36 Zn12 O102", "side_Å": 13.03, "film's_density_g/cm³": 5.81}, "site": "cell 1, site 162, an O that was chosen at random, apart from its cell's others", "cell's_gap_eV": {"r²SCAN": 1.36, "HSE06": 2.52, "DD-PBE0": 3.54, "HISS": 3.45, "HSE06, relaxed": 2.57}, "calculated_static_permittivity_in_the_correction": 12.9, "charges": [{"charge": "0", "starting_structures": "48", "it_is": "a peroxide ion", "bonds": ["O–O at 1.480 Å"], "its_anions": [{"atom": "O", "its_metals_(and_how_many_O_each_has)": "Ga at 1.89 Å (4 O), In at 2.37 Å (6 O)", "Bader_charge_e": -0.71}, {"atom": "O", "its_metals_(and_how_many_O_each_has)": "Ga at 1.94 Å (5 O), In at 2.20 Å (6 O)", "Bader_charge_e": -0.72}], "from_the_chosen_site_Å": 2.98, "film's_change": {"furthest_move": "O by 0.39 Å"}, "atoms_within_3.5_Å_xyz": "O -0.48 0.27 0.49; O 0.48 -0.27 -0.49; Ga 0.11 -0.99 1.78; Ga 2.28 0.41 -0.21; In -0.30 -0.43 -2.54; O 1.74 1.85 0.88; In -0.30 2.59 0.88; Zn -2.78 0.61 -0.52; O -2.26 -0.64 -1.80; O 1.79 -0.55 2.34; O 0.66 -2.67 1.30; O -0.37 1.69 -2.76; O 2.46 1.17 -1.91; O -1.14 -0.75 3.03; O -2.40 2.32 0.39; O 3.06 -1.41 -0.10; O 1.62 -1.33 -2.73", "its_own_atoms'_wavenumbers_cm⁻¹": [889, 527, 487, 326, 286, 236], "formation_energy_eV": {"r²SCAN": 0.84, "HSE06": 1.03, "DD-PBE0": 1.02, "HISS": 0.95, "HSE06, relaxed": 1.02}, "to_add_for_a_free_energy_eV": {"against": "0.2 bar of O₂"}}, {"charge": "−1", "starting_structures": "8, of which 7 spread the hole over many atoms", "its_anions": [{"atom": "O", "its_metals_(and_how_many_O_each_has)": "Ga at 1.90 Å (5 O), Zn at 2.11 Å (5 O), In at 2.13 Å (6 O)", "Bader_charge_e": -1.0, "spin": 0.5}], "atoms_with_at_least_0.1_of_the_hole's_spin": [{"atom": "O", "its_metals_(and_how_many_O_each_has)": "Ga at 1.90 Å (5 O), Zn at 2.11 Å (5 O), In at 2.13 Å (6 O)", "Bader_charge_e": -1.0, "spin": 0.5, "is_the_defect's_own_atom": true}, {"atom": "O", "its_metals_(and_how_many_O_each_has)": "Ga at 1.88 Å (5 O), Ga at 2.00 Å (5 O), In at 2.17 Å (6 O)", "Bader_charge_e": -1.07, "spin": 0.4, "from_the_first_Å": 2.13, "is_the_defect's_own_atom": false}], "from_the_chosen_site_Å": 3.31, "film's_change": {"furthest_move": "O by 0.63 Å", "move_over_0.5_Å": "1 O"}, "atoms_within_3.5_Å_xyz": "O 0.00 0.00 0.00; Ga 0.89 -1.44 0.86; Zn -1.85 0.04 -1.02; O 1.45 -1.16 -1.04; In 0.44 2.07 0.26; O -1.73 1.87 -0.16; O -0.24 -1.36 2.34; O 2.52 1.34 0.21; O -2.79 -0.71 0.54; O -0.65 1.55 2.41; O -1.47 -1.20 -2.39; Ga 3.04 -0.19 -0.78; In -2.53 1.04 1.66; O 2.59 -1.05 1.60; In 0.56 -1.05 -3.02; O 0.43 1.08 -3.28", "formation_energy_eV": {"r²SCAN": 0.34, "HSE06": 0.57, "DD-PBE0": 0.14, "HISS": 0.21, "HSE06, relaxed": 0.54}, "of_which_the_images'_correction_in_r²SCAN_eV": 0.1, "the_hole_as_it_relaxed_in_HSE06_directly,_with_that_method's_lengths_and_spins": {"bonds": ["O–O at 2.094 Å"], "its_anions": [{"atom": "O", "its_metals_(and_how_many_O_each_has)": "Ga at 1.90 Å (5 O), In at 2.12 Å (6 O), Zn at 2.13 Å (5 O)", "spin": 0.53}, {"atom": "O", "its_metals_(and_how_many_O_each_has)": "Ga at 1.88 Å (5 O), Ga at 1.99 Å (5 O), In at 2.18 Å (6 O)", "spin": 0.4}], "atoms_with_at_least_0.1_of_the_hole's_spin": [{"atom": "O", "its_metals_(and_how_many_O_each_has)": "Ga at 1.90 Å (5 O), In at 2.12 Å (6 O), Zn at 2.13 Å (5 O)", "spin": 0.53, "is_the_defect's_own_atom": true}, {"atom": "O", "its_metals_(and_how_many_O_each_has)": "Ga at 1.88 Å (5 O), Ga at 1.99 Å (5 O), In at 2.18 Å (6 O)", "spin": 0.4, "from_the_first_Å": 2.09, "is_the_defect's_own_atom": true}], "from_the_chosen_site_Å": 2.95, "from_the_other_charges'_forms_Å": {"0": 0.1, "−2": 3.8}, "film's_change": {"furthest_move": "O by 0.60 Å", "move_over_0.5_Å": "1 O"}, "formation_energy_eV": {"HSE06, relaxed": 0.54}}}, {"charge": "−2", "starting_structures": "39", "it_is": "an oxide ion", "its_anions": [{"atom": "O", "its_metals_(and_how_many_O_each_has)": "Zn at 2.00 Å (5 O), Ga at 2.04 Å (5 O), In at 2.24 Å (5 O), In at 2.28 Å (6 O)", "Bader_charge_e": -1.3}], "from_the_chosen_site_Å": 6.69, "film's_change": {"furthest_move": "O by 1.31 Å", "move_over_0.5_Å": "2 O and 1 Ga", "bonds_broken": "1 Ga–O", "bonds_made": "1 In–O and 2 Ga–O"}, "atoms_within_3.5_Å_xyz": "O 0.00 0.00 0.00; Zn -0.25 0.10 1.99; Ga -1.79 -0.94 -0.29; In 0.56 2.04 -0.72; In 2.14 -0.73 0.28; O -2.31 -0.06 1.33; O 1.09 -1.53 2.01; O 2.43 1.31 -0.16; O -0.80 -2.57 -0.72; O -2.59 0.55 -1.15; O 1.93 -1.42 -1.72; O -1.09 2.72 0.43; Ga -2.64 1.68 0.69; O -0.48 1.88 -2.63", "its_own_atoms'_wavenumbers_cm⁻¹": [468, 410, 384], "formation_energy_eV": {"r²SCAN": -0.64, "HSE06": -0.69, "DD-PBE0": -1.54, "HISS": -1.43, "HSE06, relaxed": -0.76}, "of_which_the_images'_correction_in_r²SCAN_eV": 0.39, "to_add_for_a_free_energy_eV": {"against": "0.2 bar of O₂", "100 °C": 0.39}}], "between_the_charges'_forms_in_r²SCAN_Å": {"0 and −1": 1.1, "0 and −2": 3.7, "−1 and −2": 3.7}, "levels_from_the_conduction_edge_eV": {"(0/−2)": {"r²SCAN": -0.74, "HSE06": -0.86, "DD-PBE0": -1.28, "HISS": -1.19, "HSE06, relaxed": -0.89}, "(0/−1)": {"r²SCAN": -0.5, "HSE06": -0.46, "DD-PBE0": -0.88, "HISS": -0.75, "HSE06, relaxed": -0.48}, "(−1/−2)": {"r²SCAN": -0.98, "HSE06": -1.26, "DD-PBE0": -1.68, "HISS": -1.64, "HSE06, relaxed": -1.29}}, "those_levels_over_the_valence_edge_eV": {"(0/−2)": {"r²SCAN": 0.61, "HSE06": 1.66, "DD-PBE0": 2.26, "HISS": 2.25, "HSE06, relaxed": 1.68}, "(0/−1)": {"r²SCAN": 0.85, "HSE06": 2.06, "DD-PBE0": 2.67, "HISS": 2.7, "HSE06, relaxed": 2.09}, "(−1/−2)": {"r²SCAN": 0.37, "HSE06": 1.26, "DD-PBE0": 1.86, "HISS": 1.8, "HSE06, relaxed": 1.28}}, "correlation_energy_U,_the_second_electron's_level_less_the_first's_eV": {"r²SCAN": -0.48, "HSE06": -0.8, "DD-PBE0": -0.8, "HISS": -0.9, "HSE06, relaxed": -0.81}, "stablest_of_these_charges_at_the_conduction_edge,_before_any_hop": {"r²SCAN": "−2", "HSE06": "−2", "DD-PBE0": "−2", "HISS": "−2", "HSE06, relaxed": "−2"}, "those_methods_agree_on_it": true, "note_on_the_runs": "A run of rough relaxations has up to four, with the time of all and the steps of the longest.", "run_times": ["rough r²SCAN relaxations of a search, in our DFT code, 35 runs (174 to 175 atoms): 128 to 1,633 s each on 4 vCPUs (AMD EPYC, Intel Xeon).", "relaxations with a learned potential, and not DFT, 2 runs (175 atoms): 6 s each on one shared H100.", "r²SCAN relaxation and single point, in our DFT code, 3 runs (175 atoms): 202 to 400 s each on 8 vCPUs (AMD EPYC).", "single points in HSE06, DD-PBE0, HISS, with the search for lower states, in our DFT code, 3 runs (175 atoms): 42 to 115 s each on one H100.", "HSE06 relaxation and single point, in our DFT code, 4 runs (175 atoms): 35 to 83 s each on one H100.", "r²SCAN force constants by finite differences, in our DFT code, 3 runs (174 to 175 atoms): 224 to 413 s each on 8 vCPUs (AMD EPYC, Intel Xeon).", "the molecule O₂ in each method, in our DFT code (2 atoms): 42 s on one H200.", "rough r²SCAN relaxations of a search, in our DFT code (174 atoms): 13 s on one H200.", "r²SCAN relaxation and single point, in our DFT code (174 atoms): 17 s on one H200.", "single points in HSE06, DD-PBE0, HISS, with the search for lower states, in our DFT code (174 atoms): 57 s on one H200.", "HSE06 relaxation and single point, in our DFT code (174 atoms): 25 s on one H200.", "single points in r²SCAN, HSE06, DD-PBE0, HISS, with the search for lower states, in our DFT code (174 atoms): 138 s on one H200.", "single points in HSE06, with the search for lower states, in our DFT code (174 atoms): 40 s on one H200."]}